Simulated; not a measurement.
{"formula": "Sr4Fe3RuO12", "space_group": "P4/mmm", "property": "magnetic ordering temperature, exchange couplings and magnons", "method": {"name": "r²SCAN linear response, with a classical Monte Carlo", "program": "The DFT code and UppASD 6.0.2"}, "notes": ["These values belong to the calculated collinear order, which may well not be the real one, and another order would have others.", "The spins are turned slightly, with all the electrons free to relax, and the energy is mapped on E = −Σ J e·e over pairs of unit vectors, so a positive J favours parallel spins.", "The response leaves out the U with which the crystal was relaxed.", "The model leaves out anisotropy, which can hold a collinear order against a small gain.", "The Curie–Weiss temperature is much rougher than an ordering temperature, and can have the wrong sign where couplings compete.", "A coupling's neighbours are the number of such pairs that an atom of its first site has, on average.", "An element's sites are numbered as they come in the structure.", "The remaining notes are on the crystal's structure and ground state.", "r²SCAN+U can choose the wrong magnetic order, or give one to a crystal that really has none."], "caution": "Some of these results are doubtful; see the notes after them.", "structure": {"cell": {"a": 5.499, "c": 7.768}, "sites": [["Sr", "4i", 0, 0.5, 0.2433], ["Fe", "1a", 0, 0, 0], ["Fe", "1b", 0, 0, 0.5], ["Fe", "1c", 0.5, 0.5, 0], ["Ru", "1d", 0.5, 0.5, 0.5], ["O", "2g", 0, 0, 0.2429], ["O", "2h", 0.5, 0.5, 0.2512], ["O", "4j", 0.2465, 0.2465, 0], ["O", "4k", 0.2527, 0.2527, 0.5]], "relaxed_in": "r²SCAN+U (U = 2.5 eV on Fe)", "starting_structure": "a guess, made by putting other elements into another crystal's structure, and relaxing or resizing it with learned potentials"}, "values": {"curie_temperature_K": null, "mean_field_temperature_K": null, "curie_weiss_temperature_K": 164, "model_keeps_the_order": false, "magnon_bandwidth_meV": null, "mean_spins_with_what_they_induce_μB": {"Fe1": 3.55, "Fe2": 4.6, "Fe3": 4.44, "Ru": 2.61}, "chief_couplings": [{"pair": "Fe1–Fe2", "distance_Å": 3.88, "neighbours": 2, "spins": "parallel", "J_meV": 47.5}, {"pair": "Fe3–Ru", "distance_Å": 3.88, "neighbours": 2, "spins": "opposed", "J_meV": -4.2}, {"pair": "Fe1–Fe3", "distance_Å": 3.89, "neighbours": 4, "spins": "parallel", "J_meV": 47.4}, {"pair": "Fe2–Ru", "distance_Å": 3.89, "neighbours": 4, "spins": "opposed", "J_meV": -3.1}, {"pair": "Fe1–Ru", "distance_Å": 5.5, "neighbours": 8, "spins": "opposed", "J_meV": -2.8}, {"pair": "Fe2–Fe2", "distance_Å": 7.77, "neighbours": 2, "spins": "parallel", "J_meV": -22.1}, {"pair": "Fe2–Fe2", "distance_Å": 7.77, "neighbours": 4, "spins": "parallel", "J_meV": -14.9}, {"pair": "Fe3–Fe3", "distance_Å": 7.77, "neighbours": 4, "spins": "parallel", "J_meV": -20.3}, {"pair": "Fe3–Fe3", "distance_Å": 7.77, "neighbours": 2, "spins": "parallel", "J_meV": -8.5}, {"pair": "Ru–Ru", "distance_Å": 5.5, "neighbours": 4, "spins": "parallel", "J_meV": -8.2}]}, "ground_state": {"method": "r²SCAN+U", "program": "dft", "energy_above_hull_meV_per_atom": 7, "magnetic_order": "ferrimagnetic"}, "notes_on_the_results": {"notes": ["An oxide or a halide without a gap is often a false metal, whose couplings can be far from the real crystal's.", "In this calculation it has a gap of only 0.09 eV. That is judged on a k-mesh, between whose points so narrow a gap may close. The moments on O1 (0.18 μB) and O3 (0.17 μB) count as induced, and not as spins. Induced moments are by Hirshfeld's partitioning.", "All of one atom's couplings add up to: Fe1 +293, Fe2 −11.1, Fe3 +68.0, Ru +21.9 meV. In such a sum each counts as positive where it favours this order. The model fades them out between 7 and 14 Å, and each sum is of the faded ones, though the chief couplings are given whole. In the model, parallel spins lie 24 meV per spin above this order, with the structure held.", "Cooled in UppASD, the model ends in a spiral or canted state, 9.7 meV per spin below this order. That gain is 17.2% of the cooled state's energy. In that state the Fe1–Fe2 pairs at 3.88 Å that are parallel in this order have a mean cosine of +0.45, and the Fe2–Fe2 pairs at 7.77 Å that are parallel in this order have a mean cosine of −0.63.", "In a classical Monte Carlo (UppASD) the cooled state orders at 168 K, against 597 K in mean field. Since that state isn't the collinear order that was calculated, neither of its temperatures is given as a value. Couplings from small turns may not hold so far from the calculated order, so they suggest only that turning some spins would lower it. In a ferrimagnet the Curie–Weiss temperature describes only the susceptibility far above the transition, and says little about the transition itself.", "The response is on a k-mesh of 567 points, with a smearing of 0.1 eV. The DFT code warned that this smearing is too wide for a gap on that mesh, so the couplings may be far from those at 0 K.", "The remaining notes are on the crystal's structure and ground state.", "The Fe ions lie on a symmetry axis and, by a rough count from the net moment, may have their d level partly filled, and no run started from a Jahn–Teller distortion that alternates from ion to ion. So r²SCAN+U could have missed a gap that needs such a distortion, or an order of the orbitals or charges.", "The crystal comes out as a metal with its U, which suits insulators: a U favours moments, and an order of charges or orbitals that would open a gap can be missed.", "The ground state leaves out spin–orbit coupling, which is strong on Ru, and can change or remove the moments, and with them the order and any gap."]}, "run_times": {"this_property": ["r²SCAN single point (20 atoms, 64 k-points, spin-polarised, light settings): 22 s on 4 vCPUs (AMD EPYC).", "r²SCAN single point with exchange couplings (20 atoms, 567 k-points, spin-polarised): 4.5 min on 16 vCPUs (Intel Xeon).", "UppASD, classical Heisenberg Monte Carlo temperature scan with the model's ground state (4 spins and 356 couplings per cell, supercells of some thousands of spins): 2.5 min on 2 vCPUs (AMD EPYC).", "Together these used 78 vCPU-minutes."]}}